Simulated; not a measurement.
{"formula": "TiTa2B4", "space_group": "Immm", "property": "plasma frequency and Fermi velocity", "method": {"name": "r²SCAN", "program": "The DFT code and BoltzTraP2 26.3.1", "known_error": "In our tests on 28 metals, its plasma frequencies missed the measured ones by 13% in the median and were mostly too high, most of all in the magnets Fe and FeSn, at 1.7 and 2.6 times the measured."}, "notes": ["BoltzTraP2 interpolated the bands from 1163 irreducible k-points. The sums over the Fermi surface are at 300 K, without spin–orbit coupling. The plasma frequency is Drude's, unscreened. All electrons are taken to have one mean free path λ, which isn't calculated. Correlations that make electrons heavier are left out."], "values": {"plasma_frequency_eV": 4.45, "rms_fermi_velocity_1e5_m_per_s": 6.56, "resistivity_times_mean_free_path_1e-16_ohm_m2": 17.5, "lowest_plasma_frequency_eV": 4.26, "highest_plasma_frequency_eV": 4.76, "resistivity_times_mean_free_path_along_best_axis_1e-16_ohm_m2": 15.1, "resistivity_times_mean_free_path_along_worst_axis_1e-16_ohm_m2": 19.3}, "structure": {"cell": {"a": 3.098, "b": 3.272, "c": 13.928}, "sites": [["Ti", "2a", 0, 0, 0], ["Ta", "4j", 0.5, 0, 0.1846], ["B", "4i", 0, 0, 0.4376], ["B", "4j", 0.5, 0, 0.3694]], "relaxed_in": "r²SCAN", "starting_structure": "a calculated one from the Open Quantum Materials Database"}, "ground_state": {"method": "r²SCAN", "program": "dft", "energy_above_hull_meV_per_atom": 15, "magnetic_order": "none"}, "notes_on_the_results": {"notes": ["The plasma frequency is 4.76 eV along a, 4.32 along c and 4.26 along b, with a root mean square of 4.45. On their own k-mesh, these sums have 0.18 states per eV and atom at the Fermi level.", "The resistivity times λ is 15.1 × 10⁻¹⁶ Ω m² along a, 18.7 along c and 19.3 along b, with a harmonic mean of 17.5."]}, "run_times": {"this_property": ["r²SCAN single point with band energies, 3 runs (7 atoms, 640 k-points): from 11 s (bands at 192 k-points) to 16 s (bands at 320 k-points) on 4 vCPUs (AMD EPYC), summing to 40 s.", "r²SCAN single point with band energies, 2 runs (7 atoms, 640 k-points): 7 s (bands at 484 k-points) and 13 s (bands at 1,163 k-points) on 16 vCPUs (AMD EPYC).", "BoltzTraP2, band interpolation and Boltzmann transport, 3 runs (7 atoms, 4 bands): from 11 s (192 irreducible k-points) to 12 s (1,163 irreducible k-points) on 4 vCPUs (Intel Xeon), summing to 34 s.", "Together these used 10 vCPU-minutes."]}}